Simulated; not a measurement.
{"property": "binding of a point defect to a dislocation", "host": "GaAs", "host_structure": "zinc-blende", "dislocation": "30° Shockley partial", "burgers_vector": "1/6⟨112⟩, 2.31 Å long", "line": "⟨110⟩", "glide_plane": "{111}", "core": "Ga core", "form": "glide set, with its core atoms paired along the line", "defect": "Fe in place of Ga", "series": ["Substitutes for Ga, and its vacancy, at the 30° Shockley partial (Ga core) in GaAs, by defect", "Fe in place of Ga at the dislocations of GaAs, by dislocation"], "definition": "The defect's energy in the perfect crystal less that at its best place found at the core, each over the same cell without it, so that a positive value means attraction. The defect is defined by the atoms added and removed, and may take any shape. The main value has the Fermi level at the middle of each method's own gap, and on each side the charge that HSE06 makes stable there, among those found. The cores' own bands keep their filling.", "cell": "A periodic cell of 576 atoms, 16.0 Å long along the line, has two straight dislocations of opposite sign, joined by a ribbon of intrinsic stacking fault. Each lies 19 Å from the nearest other, and the cell was strained to cancel its mean stress, except along the line. The two cores are chemically unlike, and can carry opposite charges, which shifts each one's electrostatic potential. One dislocation takes the defect.", "method": "Plane-wave PAW DFT in our DFT code, at 0 K, with no vibrations or spin–orbit coupling. Every run has a cutoff of 330 eV (the middle of its fade, and below the program's default for many elements), with our DFT code's larger frozen core for As, and Gaussian smearing of 0.01 eV. r²SCAN relaxed the structures, at its own lattice. The values in HSE06 and a dielectric-dependent r²SCAN hybrid (8.6% exact exchange, which is 1/ε∞ in r²SCAN) are single points on those. Each supercell's energy follows our DFT code's search for lower electronic states, magnetic ones included. The reference is a perfect supercell of 576 atoms with the same length along the line. Forces are under 0.02 eV/Å, at the k-point (¼, ¼, ¼). Charged cells have Kumagai and Oba's correction, with r²SCAN's static permittivity (a mean of 13.7), and the two cells are aligned by the potential at the atoms farthest from the cores. A charge counts only where our own test finds its carriers bound to the defect, and not spread through the cell or along a core. A carrier that only a hybrid's own relaxation would trap is missed.", "search": "At the core the learned potential PET-OMat made 62 relaxations, from unlike sites and from random leaps. At each charge of the main search another learned potential relaxed 42 starts. DFT relaxed 15 structures: the lowest of those and some sites picked for their strain or bonding, and at other charges its own lowest. The perfect crystal was searched likewise, with 4 in DFT. At the charge 0 at the core, HSE06 was also run on a structure of lower spin (3 As + 1 Ga at 2.35–2.60 Å, 0.7 Å from the core's middle), which in r²SCAN has 3 μB and lies 0.14 eV above the best. Each hybrid that ran at that charge takes the lower of the two, which in HSE06 is that structure.", "known_errors": "This kind of calculation missed its small check against measurements. In Si, r²SCAN binds neutral O 44% and neutral B 90% more strongly than measured, and neutral Au 53% more weakly, though measurements average over sites. A weaker check of sites, mostly against images of nitride alloys, passed with 9 of 10: in eight cases in GaN, AlN and diamond (four from one experiment) r²SCAN puts the solute on the observed side of the core, as its size alone would, and in GaN it picks the dislocation that gathers more Al, but not the one that gathers more Mg. Binding energies in other hosts, and the charge levels, are unchecked. In 15 repeats, a cell with 1.8 times the atoms changed r²SCAN's binding by 0.025 eV (3%) on average, and by up to 0.08 eV (20%) for a charged dopant in GaAs. In 5, a longer line changed it by 0.016 eV (1%) on average. In 29 random cases, two searches from different seeds, one twice as wide and neither with exchanges of atoms, gave main values within 0.05 eV in 25. For a vacancy and an interstitial in SiC they differed by 0.6 and 0.7 eV (19 and 66%). In 6 cases the energy at some charge differed by over 0.1 eV, so the other charges and the levels are less sure. On 67 bindings in 14 semiconductors, r²SCAN in VASP differed by 0.024 eV (2%) on average, and at most by 0.18 eV (43%), for Cu in InP. That leaves out five in which VASP ended in another spin state, and those in which it gave no value. In 58 tests of r²SCAN, PBEsol and RPBE on small cells, these settings gave forces within 0.5% of those at 600 eV with the default cores.", "doubts": ["A charged defect's binding here includes the electrostatic potential of a charged line, which depends on the distance to the other core, and in a real crystal on its screening."], "charge": {"at_the_core": 1, "in_the_perfect_crystal": -1}, "binding_energy_eV": {"r²SCAN": 0.09, "HSE06": 0.17, "dielectric-dependent r²SCAN hybrid": 0.14}, "agreement": "All find attraction. They span 0.08 eV, or 60% of their mean size.", "by_charge": {"+1": {"r²SCAN at the core": "3 As at 2.37–2.38 Å, 4.0 μB", "r²SCAN in the perfect crystal": "leaves holes in a band"}, "0": {"r²SCAN at the core": "4 As at 2.42–2.45 Å, 5.0 μB", "r²SCAN in the perfect crystal": "4 As at 2.43 Å, 5.0 μB", "binding_eV": {"r²SCAN": 0.17, "HSE06": 0.24}}, "−1": {"r²SCAN at the core": "4 As at 2.46–2.49 Å, 4.0 μB", "r²SCAN in the perfect crystal": "4 As at 2.42 Å, 4.0 μB", "binding_eV": {"r²SCAN": 0.13, "HSE06": 0.15}}, "−2": {"r²SCAN at the core": "not calculated", "r²SCAN in the perfect crystal": "4 As at 2.37 Å, 3.0 μB, and metastable, as freeing carriers to a band gains 0.41 eV"}}, "charge_levels": {"about": "Transitions between the charges that count, in eV above the perfect crystal's valence edge, so with no shallow, hydrogen-like ones. HSE06 has only the charges that r²SCAN makes stable, or nearly so, in or near its gap, at the core or in the crystal. The core's are given only within the window in which the clean core stays neutral, as judged by the clean array's bands and by opening a bond to trap two carriers.", "r²SCAN": {"crystal's_gap": 0.96, "in_the_perfect_crystal": {"0/−1": 0.48}, "window": [0.18, 0.88], "at_the_core": {"+1/0": 0.4, "0/−1": 0.52}, "binding_eV_with_the_Fermi_level_at_the_window's_ends": [0.39, 0.13]}, "HSE06": {"crystal's_gap": 1.36, "in_the_perfect_crystal": {"0/−1": 0.36}, "window": [0.42, 1.27], "at_the_core": {"+1/−1": 0.69}, "binding_eV_with_the_Fermi_level_at_the_window's_ends": [0.7, 0.15]}}, "by_place": {"about": "r²SCAN's binding at each unlike place that it relaxed, with the charge 0 there and in the perfect crystal. It leaves out 1 where the defect didn't hold that charge or the other dislocation changed, which may be lower.", "columns": ["x from the core's middle (Å)", "y", "the clean site's volume (% over the crystal's)", "nearest atoms", "binding (eV)"], "rows": [[3.2, 0.5, 1.4, "4 As at 2.42–2.45 Å", 0.17], [-3.1, 0.5, 0.2, "4 As at 2.42–2.44 Å", 0.15], [1.8, -2.7, 5.0, "4 As at 2.44–2.49 Å", 0.12], [0.1, 0.7, -0.4, "3 As + 1 Ga at 2.35–2.60 Å, with 3 μB, for 5 in the crystal", 0.04], [11.1, -9.4, 0.0, "4 As at 2.42–2.43 Å", 0.0, "between the dislocations"], [-1.0, 3.9, -4.7, "4 As at 2.40–2.42 Å", -0.02]]}, "structures_in_r²SCAN": {"about": "Of the main states. Atoms are given in Å from the guest, with z along the line, and at the core y normal to {111}. The crystal's nearest neighbours are 2.45 Å apart. A Löwdin charge depends on its basis, and suits only a comparison of the two places.", "clean_core": {"period_ang": 8.02, "in_8.02_ang_of_line": {"rings_of_3_4_5_or_7_atoms": {"5": 3}, "atoms_without_their_four_usual_neighbours": {"Ga bonded to 3 As and 1 Ga": 2}}, "shortest_and_longest_bonds_ang": {"Ga–As": [2.41, 2.56], "Ga–Ga": [2.48, 2.48]}, "least_and_greatest_bond_angle_deg": [88, 129]}, "at_the_core": {"ang_from_the_core's_middle": 0.7, "side": "the extra half-plane's (compressed)", "clean_site's_Voronoi_volume_percent_over_the_crystal's": -1.0, "clean_site's_neighbours": {"As": 3, "Ga": 1}, "electron's_potential_energy_at_the_clean_site_over_the_far_atoms'_eV": 0.65, "nearest_atoms": "3 As at 2.37–2.38 Å", "ang_off_its_site": 0.73, "host_atoms_that_moved_over_0.3_bonds": 0, "Lowdin_charge_e": 0.92, "moment_added_to_the_cell_muB": 4.0, "guest's_Hirshfeld_moment_muB": 3.38, "charge_correction_eV": 0.06, "atoms": ["Fe 0.00 0.00 0.00", "As 2.06 -1.07 -0.47", "As 0.01 2.37 0.10", "As -2.07 -1.06 0.52", "Ga 3.13 -0.21 1.65", "Ga -3.24 -0.22 -1.50", "Ga -1.16 3.15 -1.86", "Ga 0.02 0.01 -3.88", "Ga 2.30 3.13 -0.09", "Ga -1.15 3.12 2.12", "Ga 1.81 -3.52 -0.76", "Ga -1.84 -3.50 0.79", "Ga 3.28 -0.21 -2.39", "Ga -3.31 -0.23 2.43", "As -2.08 -1.06 -3.52", "As 1.93 -1.01 3.66", "As -3.40 2.22 -1.72"]}, "in_the_perfect_crystal": {"nearest_atoms": "4 As at 2.42 Å", "ang_off_its_site": 0.0, "host_atoms_that_moved_over_0.3_bonds": 0, "Lowdin_charge_e": 0.96, "moment_added_to_the_cell_muB": 4.0, "guest's_Hirshfeld_moment_muB": 3.33, "charge_correction_eV": 0.05, "atoms": ["Fe 0.00 0.00 0.00", "As 1.15 -0.81 1.97", "As -0.01 2.42 0.00", "As -2.29 -0.80 0.00", "As 1.15 -0.81 -1.97", "Ga 0.02 -0.02 3.98", "Ga -2.32 -3.24 0.00", "Ga 2.28 3.26 0.00", "Ga 0.03 -0.02 -3.98", "Ga -3.47 -0.02 1.97", "Ga -1.14 3.28 1.97", "Ga -3.47 -0.02 -1.98", "Ga -1.14 3.28 -1.98", "Ga 3.45 -0.02 2.01", "Ga 1.17 -3.25 2.01", "Ga 3.45 -0.02 -2.02", "Ga 1.17 -3.24 -2.02"]}}, "run_times": ["r²SCAN relaxation of the host alone in the dipole's cell, with a search for lower electronic states, in our DFT code (576 atoms): 48 s on one H200.", "a search of a defect's sites and shapes, with the learned potential PET-OMat, 2 runs (576 atoms): 202 to 302 s each on 16 vCPUs (AMD EPYC).", "r²SCAN relaxation of the defect in the dipole's cell, with a search for lower electronic states, in our DFT code, 9 runs (576 atoms): 115 to 184 s each on one H100.", "r²SCAN relaxation of the defect in the dipole's cell, with a search for lower electronic states, in our DFT code, 6 runs (576 atoms): 80 to 156 s each on one H200.", "relaxations with a learned potential, and not DFT, 7 runs (576 atoms): 3 to 9 s each on one shared H100.", "HSE06 single point of the defect in the dipole's cell, with a search for lower electronic states, in our DFT code, 2 runs (576 atoms): 539 to 563 s each on one H100.", "HSE06 single point of the host alone in the dipole's cell, with a search for lower electronic states, in our DFT code (576 atoms): 93 s on one H100.", "HSE06 single point of the defect in the dipole's cell, with a search for lower electronic states, in our DFT code, 2 runs (576 atoms): 435 to 607 s each on one H200.", "r²SCAN relaxation of carriers that the clean core traps, in the dipole's cell, with a search for lower electronic states, in our DFT code, 2 runs (576 atoms): 45 to 261 s each on one H200.", "HSE06 single point of carriers that the clean core traps, in the dipole's cell, with a search for lower electronic states, in our DFT code (576 atoms): 93 s on one H200.", "dielectric-dependent r²SCAN hybrid single point of the defect in the dipole's cell, with a search for lower electronic states, in our DFT code (576 atoms): 472 s on one H100.", "dielectric-dependent r²SCAN hybrid single point of the host alone in the dipole's cell, with a search for lower electronic states, in our DFT code (576 atoms): 113 s on one H200.", "r²SCAN relaxation of the host alone in the perfect supercell, with a search for lower electronic states, in our DFT code (576 atoms): 41 s on one H100.", "r²SCAN relaxation of the defect in the perfect supercell, with a search for lower electronic states, in our DFT code, 3 runs (576 atoms): 116 to 162 s each on one H200.", "r²SCAN relaxation of the defect in the perfect supercell, with a search for lower electronic states, in our DFT code (576 atoms): 129 s on one H100.", "HSE06 single point of the defect in the perfect supercell, with a search for lower electronic states, in our DFT code, 2 runs (576 atoms): 608 to 630 s each on one H200.", "HSE06 single point of the host alone in the perfect supercell, with a search for lower electronic states, in our DFT code (576 atoms): 87 s on one H200.", "dielectric-dependent r²SCAN hybrid single point of the defect in the perfect supercell, with a search for lower electronic states, in our DFT code (576 atoms): 501 s on one H200.", "dielectric-dependent r²SCAN hybrid single point of the host alone in the perfect supercell, with a search for lower electronic states, in our DFT code (576 atoms): 114 s on one H200."]}